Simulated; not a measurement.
{"formula": "MnSn5Cl12", "space_group": "C2/m", "property": "relaxed structure and formation energy", "method": {"name": "r²SCAN+U+rVV10 (U = 1.7 eV on Mn)", "program": "dft", "known_error": "On oxides and halides with a U in our tests, it missed measured formation enthalpies by 0.03 eV per atom and volumes by 2% on average. Its competing phases and elements may have used any of our builds. Put on one zero, their energies agreed within 0.13 meV per atom in nine of ten, but about one magnetic run in fifty ended in another state."}, "notes": ["A learned potential took the relaxation's first steps, and DFT finished it. No distortion of lower symmetry was looked for, except any that an order of spins or orbitals brings, so the crystal may be unstable against one.", "The values with spin–orbit coupling rest on a further run, with no atom moved and the spins started along c. All the others leave it out.", "The hull is built from a list of measured and predicted phases of these elements, in the same method. Most of those were relaxed by a learned potential and then loosely by DFT, which in a few left the potential's cell as it was.", "The energies of the metals with a U, and of O₂, F₂ and Cl₂, each have a shift that is fitted to measured formation enthalpies.", "A label such as Sn1 counts that element's sites, in the structure's order.", "The formation energy is relative to Mn's fitted energy, grey Sn and Cl₂'s fitted energy.", "Our list of phases has no other structure of this formula, so none was compared.", "In our tests on five chlorides and bromides, the gap in r²SCAN with a U was up to 1.5 eV too narrow.", "r²SCAN+U+rVV10 can choose the wrong magnetic order, or give one to a crystal that really has none."], "caution": "Some of these results are doubtful; see the notes after them.", "structure": {"cell": {"a": 7.184, "b": 12.442, "c": 11.612, "beta": 101.93}, "sites": [["Mn", "2a", 0, 0, 0], ["Sn", "2d", 0, 0.5, 0.5], ["Sn", "4g", 0, 0.3333, 0], ["Sn", "4h", 0, 0.1677, 0.5], ["Cl", "4i", 0.1187, 0, 0.3698], ["Cl", "4i", 0.2615, 0, 0.8791], ["Cl", "8j", 0.1916, 0.1509, 0.1219], ["Cl", "8j", 0.1231, 0.3358, 0.3616]], "relaxed_in": "r²SCAN+U+rVV10 (U = 1.7 eV on Mn)", "before_relaxation": {"source": "a calculated one from the Alexandria database", "space_group": "C2/m", "cell": {"a": 7.231, "b": 12.576, "c": 13.065, "beta": 90.35}, "sites": [["Mn", "2a", 0, 0, 0], ["Sn", "2d", 0, 0.5, 0.5], ["Sn", "4g", 0, 0.3346, 0], ["Sn", "4h", 0, 0.1666, 0.5], ["Cl", "4i", 0.1649, 0, 0.3814], ["Cl", "4i", 0.3056, 0, 0.8929], ["Cl", "8j", 0.1511, 0.148, 0.1058], ["Cl", "8j", 0.1649, 0.3333, 0.3805]]}}, "values": {"formation_energy_eV_per_atom": -1.138, "energy_above_hull_meV_per_atom": 88, "band_gap_eV": 2.63, "density_g_per_cm3": 3.51, "volume_Å3_per_atom": 28.21, "magnetic_order": "ferromagnetic", "kind_of_order_is_decided_in_this_method": false, "net_moment_μB_per_formula_unit": 5.0, "formation_energy_with_spin_orbit_eV_per_atom": -1.128, "band_gap_with_spin_orbit_eV": 2.58, "dimensions_of_bonding": 2, "is_polar": false, "nearest_neighbours_Å": {"Mn–Cl": 2.57, "Sn–Cl": 2.81}, "neighbours": {"Mn": "6 Cl at 2.57 Å [MnCl₆ octahedron, angles 86 to 94°]", "Sn1, Sn2 and Sn3": "6 Cl at 2.81 to 2.89 Å [SnCl₆ octahedron, angles 75 to 99°]", "Cl1": "3 Sn (2 at 2.81 and 1 at 2.84 Å)", "Cl2 and Cl3": "1 Mn at 2.57 Å and 2 Sn at 2.87 Å", "Cl4": "3 Sn (2 at 2.85 and 1 at 2.89 Å)"}, "lowest_mixture_of_other_formulas": [{"formula": "SnCl2", "space_group": "Pnma", "share_of_atoms": 0.833, "formation_energy_eV_per_atom": -1.144, "structure_is_from": "the Materials Project"}, {"formula": "MnCl2", "space_group": "R-3m", "share_of_atoms": 0.167, "formation_energy_eV_per_atom": -1.635, "structure_is_from": "the Materials Project"}], "energy_above_that_mixture_meV_per_atom": 88}, "notes_on_the_results": {"notes": ["Another state ties with parallel spins, which are shown by convention.", "Through its 6 Cl, Mn shares edges with 6 Sn. Through their 6 Cl, Sn1 and Sn3 each share edges with 6 Sn. Through its 6 Cl, Sn2 shares edges with 3 Mn and 3 Sn.", "The strongest bonds, judged by their lengths, form layers, and the shortest contact between those is Cl–Cl at 3.54 Å.", "The magnetic order is undecided, since the lowest states are too close to rank with confidence. The spins lie 7.2 Å or more apart and hardly couple, so they would be paramagnetic at all but the lowest temperatures.", "Occupations of the d shells' natural orbitals, out of 1 for each spin, with U = 1.7 eV on Mn: Mn, majority 1.00 × 3, 0.99 × 2 and minority 0.09 × 2, 0.03 × 2, 0.02.", "Whether the band gap is direct is left open, since the calculated cell is nearly 3 copies of a smaller one, whose bands it folds together."]}, "run_times": {"relaxation_and_ground_state": ["The learned potential PET-OMat, first guess at the structure, which DFT may not use (18 atoms): 9 s on 4 vCPUs (Intel Xeon).", "r²SCAN+U+rVV10 single point, 13 runs (spin-polarised): from 5 s (18 atoms, 18 k-points, light settings) to 26 s (36 atoms, 16 k-points, light settings) on 16 vCPUs (Intel Xeon), summing to 3.2 min.", "r²SCAN+U+rVV10 single point, 3 runs (18 atoms, spin-polarised, light settings): from 15 s (12 k-points) to 31 s (16 k-points) on 4 vCPUs (Intel Xeon), summing to 63 s.", "r²SCAN+U+rVV10 relaxation, 5 runs (spin-polarised): from 13 s (18 atoms, 24 k-points, 2 steps) to 68 s (18 atoms, 81 k-points, 2 steps) on 16 vCPUs (Intel Xeon), summing to 3.2 min.", "r²SCAN+U+rVV10 single point with band energies, 3 runs (18 atoms, spin-polarised): from 18 s (12 k-points, bands at 12 k-points) to 51 s (96 k-points, bands at 76 k-points) on 16 vCPUs (Intel Xeon), summing to 96 s.", "r²SCAN+U+rVV10+SOC single point with band energies (18 atoms, 12 k-points, bands at 12 k-points): 29 s on 16 vCPUs (Intel Xeon).", "Together these used 2.4 vCPU-hours."]}}